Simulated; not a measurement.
{"formula": "Be(OH)2", "space_group": "P2_12_12_1", "property": "band gap", "method": {"name": "HSE06, without phonons or spin–orbit coupling, but for the values that name the coupling", "program": "dft"}, "values": {"band_gap_eV": 7.48, "gap_type": "direct", "valence_top_at": "Γ", "conduction_bottom_at": "Γ", "least_direct_gap_eV": 7.48, "band_gap_with_spin_orbit_eV": 7.48}, "structure": {"cell": {"a": 4.506, "b": 4.632, "c": 6.964}, "sites": [["Be", "4a", 0.0373, 0.1992, 0.1265], ["O", "4a", 0.1573, 0.9059, 0.2274], ["O", "4a", 0.1811, 0.6099, 0.5513], ["H", "4a", 0.1443, 0.0781, 0.7822], ["H", "4a", 0.2277, 0.4067, 0.5701]], "relaxed_in": "r²SCAN", "starting_structure": "a measured one from the Crystallography Open Database"}, "ground_state": {"method": "r²SCAN", "program": "dft", "energy_above_hull_meV_per_atom": 0, "band_gap_eV": 6.21, "magnetic_order": "none"}, "notes_on_the_results": {"notes": ["Spin–orbit coupling doesn't change the gap in r²SCAN on this structure, and so is taken not to change HSE06's."], "on_the_method": {"known_error": "In our tests on 19 crystals other than halides to which it gave over 6 eV, HSE06 missed the measured gap, mostly an edge of absorption, by 0.65 eV on average, and was usually too narrow."}}, "run_times": {"this_property": ["HSE06 single point (20 atoms, 32 k-points): 10 s on 16 vCPUs (AMD EPYC).", "r²SCAN+SOC single point with band energies (20 atoms, 72 k-points, with a search for the band edges over many further k-points): 17 s on 16 vCPUs (AMD EPYC).", "Together these used 7.2 vCPU-minutes.", "Of these, the runs added for a study of the band edges with spin–orbit coupling (methods run: r²SCAN+SOC) used 4.5 vCPU-minutes.", "A calculation may also rest on runs that weren't added for it."]}}